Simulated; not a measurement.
{"subject": "Diffusion of one Ti adatom on Mo(110), with half a layer of O in threefold hollows (2×1)", "series": ["Adatoms on Mo(110), with half a layer of O in threefold hollows (2×1), in which the adatom changes"], "substrate": "The cell has Mo₆₄O₈ and one adatom, in 10.89 × 10.89 Å at 109°, and is 23.3 Å high. The slab was cut from the bulk crystal, with 4 atomic layers. The lowest 2 are held at the bulk's places. Its lattice constants are r²SCAN+rVV10's. The pattern of O is borrowed from W(110). The clean slab was relaxed in each semilocal method, also from one random shake, which found nothing lower by over 0.02 eV.", "method": {"r²SCAN+rVV10": "Plane-wave PAW in the DFT code, with a cutoff of 570 eV (the middle of a smooth one), 3 × 3 k-points centred on Γ, Gaussian smearing of 0.15 eV extrapolated to zero, and a dipole correction. Spin is collinear, with a free moment. Each site and saddle is converged to 0.03 eV/Å on DFT's own forces, and each saddle's DFT curvature along its path is negative or nearly zero, unless a doubt says otherwise. Forces had an SCF tolerance of 1e-6 eV an atom, which is looser than the default. Each energy had the default, and the program's search for lower electronic states.", "rev-vdW-DF2": "Converged in the same way in the same cell, with a cutoff of 510 eV. Its points began at r²SCAN+rVV10's, and it had no search of its own for other sites or paths.", "RPBE": "Converged in the same way in the same cell, with a cutoff of 510 eV. r²SCAN+rVV10's points didn't give its barriers, so it had a search of its own, from those paths.", "search": "The learned potential PET-MAD-S v1.6.0, corrected to this case's 42 r²SCAN+rVV10 points, proposed the structures. From 18 unlike places it found 6 sites and traced 10 paths between sites. Exchange with the surface's atoms isn't covered. Every energy here is DFT's, but which sites a saddle joins, and the stability of each point in other directions, rest on that corrected potential.", "left_out": "The energies have no zero-point or thermal part, and no spin–orbit coupling. The cell is neutral, and the surface has no defects but those named."}, "known_errors": ["Against 87 measured barriers on flat faces, mostly of metals, r²SCAN+rVV10's median error is 26% (0.08 eV), more often too high than too low, which misses our mark of 20%. Between cases that share an adatom or a substrate and differ by over 0.1 eV, it has the right order in 169 of 186 pairs, with a mean error of 47% of the mean difference. The measurements have errors too, and those of different laboratories sometimes differ severalfold. Only 9 of them aren't on metals (Ge(001), Si(001), TiO2(110), graphene), and there the median error is 31% (0.09 eV), or 26% in PBEsol.", "Against 26 measured adsorption energies of metal atoms, nearly all on metals, r²SCAN+rVV10's median error is 26% (0.53 eV; always guessing the measured median gives 15%), and it binds too strongly in 21. That misses our mark of 10%.", "A harder search from other starts, begun on another potential, was made for 19 random cases of this sort (4 slower ones, on the less symmetric faces above all, had not ended, and may do worse). It changed 1 of 18 barriers by over 0.03 eV (+0.12 eV), and 3 more had a value in only one of the searches. Rearranged structures are only met by chance, and it met one over 0.1 eV below the usual search's lowest in 4 of those cases. In one its lowest site was 0.1 eV (3%) lower.", "Thicker or wider slabs of this sort weren't tried with an adatom."], "meanings": "An adsorption energy is from the clean slab and the free atom, and is negative where the atom binds. A barrier for hopping is the highest saddle on the lowest route that was found from the adatom's lowest site to a copy of it, less that site's energy. A structure counts as rearranged, and not as a site, if an atom of the slab has left its place, or if the adatom lies over 2 Å below where it would touch the slab from above (by covalent radii).", "doubts": ["Some of these results are doubtful; see the notes after them."], "energies_eV": {"barrier for hopping, in the easiest direction": {"r²SCAN+rVV10": 0.826, "rev-vdW-DF2": 0.783, "RPBE": 0.817}, "barrier for hopping, in any other direction": {"r²SCAN+rVV10": 1.027, "rev-vdW-DF2": 0.978, "RPBE": 1.096}, "adsorption energy": {"r²SCAN+rVV10": -5.159, "rev-vdW-DF2": -5.684, "RPBE": -5.102}}, "agreement_between_methods": ["The barrier for hopping spans 0.043 eV among these 3 methods, or 5% of their mean size.", "The adsorption energy spans 0.582 eV among these 3 methods, or 11% of their mean size.", "They agree on the sign of each energy that more than one of them gives."], "rates_per_second": {"about": "At 25, 100, 250 and 400 °C, for crossing one copy of that saddle from the site that its barrier counts from, by transition-state theory with no tunnelling or recrossing. Every method takes r²SCAN+rVV10's prefactors, which treat the adatom alone, on a held slab, as a quantum harmonic oscillator. The prefactors haven't been checked against measurements, and an error of 0.1 eV in a barrier changes a rate 49-fold at 25 °C and 5.6-fold at 400 °C.", "hopping, in the easiest direction": {"prefactor": "9.4e12, 9.1e12, 8.9e12, 8.8e12 (from vibrations of 6.7, 9.4 and 10.7 THz at the site, and 7.5 and 10.5 THz across the saddle)", "r²SCAN+rVV10": "1.0e-1, 6.4e1, 9.8e4, 5.7e6", "rev-vdW-DF2": "5.5e-1, 2.4e2, 2.5e5, 1.2e7", "RPBE": "1.5e-1, 8.4e1, 1.2e5, 6.7e6", "fastest_over_slowest": "5.3, 3.8, 2.6, 2.1"}, "hopping, in any other direction": {"prefactor": "9.4e12, 9.1e12, 8.9e12, 8.8e12 (assumed to be that for hopping in the easiest direction, so these rates may be tenfold off or more)", "r²SCAN+rVV10": "4.1e-5, 1.2e-1, 1.1e3, 1.8e5", "rev-vdW-DF2": "2.8e-4, 5.6e-1, 3.4e3, 4.2e5", "RPBE": "2.8e-6, 1.4e-2, 2.5e2, 5.5e4", "fastest_over_slowest": "99, 39, 14, 7.6"}}, "routes_in_r²SCAN+rVV10": {"barrier for hopping, in the easiest direction": "On the corrected potential the route has 2 moves, of 1.1 and 1.6 Å, and advances by (-0.9, 2.6) Å.", "barrier for hopping, in any other direction": "On the corrected potential the route has 5 moves, of 0.8, 2.1, 1.2, 1.7 and 0.5 Å, and advances by (-4.5, -2.6) Å. At its highest saddle it is mostly the surface's atoms that move."}, "sites_and_saddles_in_r²SCAN+rVV10": {"lowest site": {"nearest_neighbours_A": "1 O at 1.80, 1 O at 1.89, 1 Mo at 2.61, 1 Mo at 2.62, 1 Mo at 2.90", "height_over_the_clean_slab's_outermost_atom_A": 0.82, "most_displaced_atom_of_the_slab": "O, by 1.29 Å, with its neighbours 1 Ti at 1.80, 1 Mo at 2.07 Å", "adatom's_Bader_charge_e": 1.43, "adatom's_Hirshfeld_moment_muB": 0.0, "change_in_the_work_function_eV": -0.89, "atoms_around_the_adatom_A": "Ti 0.00 0.00 0.00; O 1.78 -0.13 -0.23; O -0.24 1.80 -0.54; Mo -0.74 -1.35 -2.10; Mo 1.22 1.16 -2.01; Mo -1.63 1.26 -2.04; Mo 2.14 -1.39 -1.83; O 1.66 -3.07 -0.76; Mo -3.33 -1.44 -1.93; Mo 0.31 3.68 -1.95; Mo 0.31 -0.09 -4.18"}, "saddle of the hop in the easiest direction": {"energy_over_the_lowest_site_eV": 0.826, "nearest_neighbours_A": "1 O at 1.79, 1 Mo at 2.36", "height_over_the_clean_slab's_outermost_atom_A": 0.81, "most_displaced_atom_of_the_slab": "O, by 1.19 Å, with its neighbours 1 Ti at 1.79 Å", "adatom's_Bader_charge_e": 1.29, "adatom's_Hirshfeld_moment_muB": 0.0, "change_in_the_work_function_eV": -0.85, "adatom's_rough_share_of_the_motion_along_the_path": 0.88, "atoms_around_the_adatom_A": "Ti 0.00 0.00 0.00; O 1.65 0.64 -0.23; Mo -0.77 -0.62 -2.15; O 1.63 -2.25 -0.70; O -0.17 2.81 -0.73; Mo 2.16 -0.62 -1.87; Mo 1.21 1.88 -1.96; Mo -1.59 1.97 -1.96; Mo 0.20 -3.06 -1.93; Mo -3.36 -0.69 -1.93"}, "saddle of the hop in another direction": {"energy_over_the_lowest_site_eV": 1.027, "nearest_neighbours_A": "1 O at 1.93, 1 O at 1.97, 1 Mo at 2.46, 1 Mo at 2.57", "height_over_the_clean_slab's_outermost_atom_A": 0.77, "most_displaced_atom_of_the_slab": "O, by 0.97 Å, with its neighbours 1 Mo at 1.96, 1 Mo at 2.00 Å", "adatom's_Bader_charge_e": 1.43, "adatom's_Hirshfeld_moment_muB": 0.0, "change_in_the_work_function_eV": -0.94, "adatom's_rough_share_of_the_motion_along_the_path": 0.17, "atoms_around_the_adatom_A": "Ti 0.00 0.00 0.00; O 1.67 -0.79 -0.55; O 0.78 1.71 -0.57; Mo -0.60 1.11 -2.11; Mo 0.21 -1.60 -2.00; O -2.92 -0.44 -0.39; Mo 2.22 0.88 -1.89; Mo -2.27 -1.63 -1.81; Mo -3.17 0.90 -1.84; Mo 3.11 -1.67 -1.85; Mo 1.30 3.43 -1.88"}, "other site 1": {"energy_over_the_lowest_site_eV": 0.051, "nearest_neighbours_A": "1 O at 1.81, 1 O at 1.92, 1 Mo at 2.50, 1 Mo at 2.62", "height_over_the_clean_slab's_outermost_atom_A": 0.84, "most_displaced_atom_of_the_slab": "O, by 1.14 Å, with its neighbours 1 Ti at 1.81 Å", "adatom's_Bader_charge_e": 1.42, "adatom's_Hirshfeld_moment_muB": 0.0, "change_in_the_work_function_eV": -0.88, "atoms_around_the_adatom_A": "Ti 0.00 0.00 0.00; O 1.15 1.38 -0.27; O 1.11 -1.45 -0.60; Mo -1.27 0.17 -2.15; Mo 1.71 0.19 -1.97; Mo -0.30 -2.29 -2.00; Mo 0.72 2.65 -1.93; O -0.67 3.64 -0.81; Mo -2.05 2.72 -1.98; Mo 2.56 -2.41 -1.90"}}, "in_the_other_searches": {"RPBE": {"lowest site": {"nearest_neighbours_A": "2 O at 1.82, 1 Mo at 2.60, 1 Mo at 2.74, 1 Mo at 3.00", "size_of_the_adatom's_moment_muB": 0.0}, "saddle of the easiest hop": {"nearest_neighbours_A": "1 O at 1.80, 1 Mo at 2.41", "size_of_the_adatom's_moment_muB": 0.0}}}, "clean_surface": {"work_function_eV": {"r²SCAN+rVV10": 5.16, "rev-vdW-DF2": 5.37, "RPBE": 5.03}, "top_layer's_d_band_centre_from_the_Fermi_level_eV": {"r²SCAN+rVV10": {"Mo": -0.33}}}, "free_atom": {"moment_muB": {"r²SCAN+rVV10": 4.0, "rev-vdW-DF2": 3.5, "RPBE": 3.7}, "note": "Each is that method's lowest state, while the real atom has 2 unpaired electrons (by ASE's table)."}, "notes_on_the_results": {"doubts": ["The search met a structure in which the atom has gone beneath the surface, or displaced or reacted with its atoms, and which is 0.04 eV lower in RPBE. So any barriers are those of a metastable adatom, and the barrier to that structure, which wasn't calculated, may be lower."]}, "run_times": ["r²SCAN+rVV10 relaxation of a clean slab (72 atoms): 1,120 s on 16 vCPUs (AMD EPYC).", "search for sites and paths on the learned potential PET-MAD-S v1.6.0 (73 atoms): 195 s on 8 vCPUs (Intel Xeon).", "r²SCAN+rVV10 single points that steer the search in the DFT code, 11 runs (73 atoms): 14 to 29 s each on one H100.", "search for sites and paths on the learned potential PET-MAD-S v1.6.0, corrected to the DFT points so far, 9 runs (73 atoms): 181 to 750 s each on 8 vCPUs (AMD EPYC, Intel Xeon).", "r²SCAN+rVV10 points that settle a minimum, and its search for lower states, in the DFT code, 3 runs (73 atoms): 51 to 97 s each on one H100.", "r²SCAN+rVV10 points that settle a saddle, and its search for lower states, in the DFT code, 4 runs (73 atoms): 78 to 101 s each on one H100.", "r²SCAN+rVV10 single point of a clean slab, with the search for lower states, in the DFT code (72 atoms): 972 s on 16 vCPUs (AMD EPYC).", "r²SCAN+rVV10 states of a free atom in the DFT code (1 atoms): 54 s on 8 vCPUs (AMD EPYC).", "r²SCAN+rVV10 single points for the adatom's vibrations in the DFT code, 2 runs (73 atoms): 28 to 29 s each on one H100.", "rev-vdW-DF2 relaxation of a clean slab, 2 runs (72 atoms): 62 to 429 s each on 16 vCPUs (AMD EPYC, Intel Xeon).", "rev-vdW-DF2 single point of a clean slab, with the search for lower states, in the DFT code (72 atoms): 368 s on 16 vCPUs (Intel Xeon).", "rev-vdW-DF2 states of a free atom in the DFT code (1 atoms): 124 s on 8 vCPUs (AMD EPYC).", "rev-vdW-DF2 points that settle a minimum, and its search for lower states, in the DFT code, 3 runs (73 atoms): 34 to 63 s each on one H100.", "rev-vdW-DF2 points that settle a saddle, and its search for lower states, in the DFT code, 4 runs (73 atoms): 44 to 71 s each on one H100.", "RPBE relaxation of a clean slab, 2 runs (72 atoms): 64 to 455 s each on 16 vCPUs (AMD EPYC, Intel Xeon).", "RPBE single point of a clean slab, with the search for lower states, in the DFT code (72 atoms): 380 s on 16 vCPUs (Intel Xeon).", "RPBE states of a free atom in the DFT code (1 atoms): 61 s on 8 vCPUs (AMD EPYC).", "RPBE points that settle a minimum, and its search for lower states, in the DFT code, 5 runs (73 atoms): 42 to 71 s each on one H100.", "RPBE points that settle a saddle, and its search for lower states, in the DFT code, 5 runs (73 atoms): 49 to 70 s each on one H100.", "RPBE single points that steer the search in the DFT code, 11 runs (73 atoms): 15 to 25 s each on one H100."]}